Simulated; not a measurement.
{"formula": "Ca2Mn(PO4)2·2H2O", "space_group": "P-1", "property": "magnetic ground state among collinear orders", "method": {"name": "r²SCAN+U (U = 1.7 eV on Mn)", "program": "dft", "known_error": "On oxides and halides with a U in our tests, it told rightly whether a magnet has a net moment or is an antiferromagnet in 158 of 184, missed measured ordered moments by 0.3 μB on average, and gave an order to 10 of 11 that really have none. Its competing phases and elements may have used one too. Put on one zero, their energies agreed within 0.13 meV per atom in nine of ten, but about one magnetic run in fifty ended in another state."}, "notes": ["The moments are spins alone, and a site's is that within a sphere whose radius is about 0.4 of its atom's shortest bond.", "In our tests on oxides of divalent Mn or Ni, the gap in r²SCAN with a U was mostly too narrow, by up to 1.8 eV."], "caution": "Some of these results are doubtful; see the notes after them.", "values": {"magnetic_order": "antiferromagnetic", "kind_of_order_is_decided_in_this_method": true, "net_moment_μB_per_formula_unit": 0.0, "site_moments_μB": {"Mn": [4.27, -4.27]}, "list_of_orders": [{"order": "the ground state's order (spins opposed in all of the Mn–Mn pairs at 5.51 Å, none at 5.79 Å, none at 6.56 Å and all at 6.58 Å)", "energy_meV_per_magnetic_atom": -1.3}, {"order": "spins opposed in all of the Mn–Mn pairs at 5.51 Å, none at 5.79 Å, all at 6.56 Å and all at 6.58 Å", "energy_meV_per_magnetic_atom": -1.3}, {"order": "spins opposed in all of the Mn–Mn pairs at 5.51 Å, all at 5.79 Å, none at 6.56 Å and none at 6.58 Å", "energy_meV_per_magnetic_atom": -1.3}, {"order": "spins opposed in all of the Mn–Mn pairs at 5.51 Å, all at 5.79 Å, all at 6.56 Å and none at 6.58 Å", "energy_meV_per_magnetic_atom": -1.3}, {"order": "parallel spins", "energy_meV_per_magnetic_atom": 0}]}, "structure": {"cell": {"a": 5.506, "b": 5.793, "c": 6.558, "alpha": 90.2, "beta": 102.48, "gamma": 108.78}, "sites": [["Ca", "2i", 0.3354, 0.602, 0.2327], ["Mn", "1a", 0, 0, 0], ["H", "2i", 0.0801, 0.282, 0.6569], ["H", "2i", 0.1901, 0.929, 0.4361], ["P", "2i", 0.3514, 0.7529, 0.7672], ["O", "2i", 0.0684, 0.8426, 0.302], ["O", "2i", 0.1207, 0.6922, 0.8814], ["O", "2i", 0.3033, 0.5434, 0.5997], ["O", "2i", 0.3851, 0.9967, 0.6721], ["O", "2i", 0.3974, 0.2472, 0.0686]], "relaxed_in": "r²SCAN+U (U = 1.7 eV on Mn)", "starting_structure": "a calculated one from the Materials Project"}, "ground_state": {"method": "r²SCAN+U", "program": "dft", "energy_above_hull_meV_per_atom": 0}, "notes_on_the_results": {"notes": ["By their coarse meshes of k-points, the list's energies can be several meV off.", "Spins are opposed in all of the Mn–Mn pairs at 5.51 Å and in none at 5.79 Å. The spins form alternating (100) layers, 5.1 Å apart.", "This is the lowest state found from eight collinear starts. The list's distances and energies, per Mn, are from rougher runs with fewer k-points, on the structure relaxed from parallel spins. With the full k-points, and relaxed only where that promised a gain, this state lies 1.3 meV per Mn below parallel spins. Relaxing this order promised next to no gain, so its structure is the one to which the parallel start relaxed. The list leaves out further states, from 0.0 up."]}}